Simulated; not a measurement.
{"step": "SiF2N(CH3)2* → SiFN(CH3)2* + F*", "face": "tetragonal WSi₂(112)", "about": "Part of a network of reactions for the thermal atomic layer deposition of WSi2 on itself. The slab was cut from the crystal at rev-vdW-DF2's lattice (a = 3.226, c = 7.858 Å), and is 8.4 Å thick, with its lowest 57% of atoms held and Si outermost. In rev-vdW-DF2 it had the lowest surface energy of 19 endings of 9 low-index faces that aren't polar, each in its smallest cell, at chemical potentials midway between those of the film's equilibria with its two neighbouring solids. In rev-vdW-DF2's tests of this slab with Cl, CO and an adatom, a finer k-mesh than the energies' moved an energy of adsorption by up to 0.005 eV (0.3%), a wider cell (where the site was the same) by 0.04 eV (2.4%), and more held layers by 0.09 eV (5.5%), where the percentages are of those energies' mean size. Its outer atoms shift off their symmetric places, in patterns that lie within 0.02 eV a cell of one another. The film is taken to be this form of the crystal, though it may grow in another, or be amorphous.", "method": "Plane-wave PAW DFT in our DFT code. rev-vdW-DF2 made the structures and vibrations, from starts that learned potentials proposed, and r²SCAN+rVV10, optB88-vdW and RPBE are single points on those structures. optB88-vdW is close kin to rev-vdW-DF2, so their agreement shows little, and RPBE has no dispersion, so it binds large fragments too weakly. A star marks what is adsorbed. Each fragment is alone in its cell on a clean face, where a film that grows is crowded and rough. Energies are electronic, with no zero-point energy unless they say so. The slab is W24Si60, with its lowest 48 atoms held, in a cell of 1.24 nm² by 25 Å, with a dipole correction. Its k-mesh is 2×2 shifted for structures and 3×3 for energies, which are extrapolated from a Gaussian smearing of 0.2 eV. Each energy had a search for lower electronic states. rev-vdW-DF2's also tested for a magnet, and the other methods have spin only where it found one. Wavenumbers are with the slab held still, so by the reduced mass the stretch of a bond to one of its atoms is too low, by up to about half where that atom is much the lighter. Reactants and products are each at their lowest found, and apart, from runs that aren't among those timed here. Atoms count as bonded within 1.22 times the sum of their covalent radii plus 0.1 Å, and hollows of different stacking aren't told apart.", "search": "The learned potential PET-MAD began 18 scans and 40 guesses with the bonds half made, and refined the lowest, which it also tried at 24 other places. Another learned potential climbed from 32 copies of the lowest tops. DFT tried 2 of the lowest paths, and a lower one may exist. Moves between sites and conformers are taken to be faster than the step. One calculator jumped between all these structures, which is the likely cause of any warning on its trajectory's energy.", "known_errors": ["Against 15 barriers of small molecules on Ru, Rh, Ir and NiAl, derived from measurements (three are those of functionals that match molecular beams, one of them RPBE), the mean absolute error was 0.41 eV (46% of the mean size) in rev-vdW-DF2, 0.50 (55%) in r²SCAN+rVV10, 0.35 (39%) in optB88-vdW and 0.16 (18%) in RPBE. On average rev-vdW-DF2 put the 7 from the gas 0.56 eV (77%) too low, the 5 splittings on the surface 0.29 eV (31%) too low and the 3 recombinations 0.28 eV (22%) too high. In rev-vdW-DF2, 29 differences between them of over 0.2 eV (0.87 on average) were 58% off, and 86% had the right sign. So rev-vdW-DF2 missed our pass mark (0.2 eV and 25%, with differences under 50% off and 85% right in sign). RPBE met it. Trends between faces are barely tested. No measured case had a halogen, a precursor or a large ligand, or was on Mo or a silicide.", "A random 162 steps were searched again on PET-MAD alone, about three times as hard and from another seed. In rev-vdW-DF2 its top was over 0.1 eV lower (about 14% of a typical barrier) in 24, and that much higher in 11. Only 10 of the lower ones were converged saddles that lead to the products, and those were at most 0.5 eV lower.", "As a test of the program alone, VASP made r²SCAN+rVV10 single points on the same structures for 1099 steps of smaller fragments without spin. Its barriers differed from our DFT code's by a mean 0.004 eV (0.6% of their mean size), and by at most 0.03."], "outcome": "The top is a saddle that was converged on DFT's forces, with a negative curvature along its mode. DFT relaxations from its two sides gave the structures before and after it. Those could stop at 0.05 eV/Å, so either may be a shelf and no true minimum.", "top_above_the_reactants_eV": {"rev-vdW-DF2": 0.68, "r²SCAN+rVV10": 0.79, "optB88-vdW": 0.72, "RPBE": 0.63, "range": "0.16 eV, 23% of their mean size (0.11 eV without RPBE)"}, "reaction_energy_eV": {"rev-vdW-DF2": 0.3, "r²SCAN+rVV10": 0.37, "optB88-vdW": 0.33, "RPBE": 0.17, "range": "0.20 eV, 68% of their mean size (0.07 eV without RPBE)", "signs": "agree"}, "rates": {"about": "By transition-state theory, at kT/h over the highest in free energy of the top and the two sides, with no tunnelling, diffusion or count of equivalent paths. Where two fragments meet, a constant is per site, and is to be multiplied by both coverages. The adsorbate's atoms vibrate harmonically on a rigid slab, with imaginary modes and those under 50 cm⁻¹ raised to that, which understates the entropy of what is loosely bound.", "°C": [200, 300, 400], "forward": {"rev-vdW-DF2_zero_point_change_to_the_top_eV": -0.05, "rev-vdW-DF2_prefactor_over_the_top_at_300_°C_per_s": "5.5e+12", "log10_rate_constant_per_s": {"rev-vdW-DF2": [5.9, 7.1, 8.0], "r²SCAN+rVV10": [4.8, 6.2, 7.2], "optB88-vdW": [5.5, 6.8, 7.7], "RPBE": [6.5, 7.6, 8.4], "range": [1.7, 1.4, 1.2], "range_without_RPBE": [1.1, 0.9, 0.8]}}, "backward": {"rev-vdW-DF2_zero_point_change_to_the_top_eV": -0.02, "rev-vdW-DF2_prefactor_over_the_top_at_300_°C_per_s": "4.4e+12", "log10_rate_constant_per_s": {"rev-vdW-DF2": [8.8, 9.5, 9.9], "r²SCAN+rVV10": [8.3, 9.1, 9.6], "optB88-vdW": [8.7, 9.4, 9.9], "RPBE": [7.9, 8.8, 9.4], "range": [0.9, 0.7, 0.5], "range_without_RPBE": [0.5, 0.4, 0.3]}}}, "in_rev-vdW-DF2": {"apart": {"SiF2N(CH3)2*": "N to 1 Si; Si to 1 Si and 1 W", "SiFN(CH3)2*": "N to 1 Si; Si to 2 Si and 1 W", "F*": "F to 1 Si"}, "along_the_path": {"before": {"eV_against_the_top_on_the_structures_mesh": -0.64, "parting_Si10–F12_Å": 1.62, "bonded": "N to 1 Si; Si to 2 Si and 1 W"}, "top": {"eV_against_the_top_on_the_structures_mesh": 0.0, "parting_Si10–F12_Å": 1.95, "bonded": "N to 1 Si; Si to 3 Si and 1 W; F to 1 Si"}, "after": {"eV_against_the_top_on_the_structures_mesh": -0.66, "parting_Si10–F12_Å": 3.12, "bonded": "N to 1 Si; Si to 2 Si and 1 W; F to 1 Si"}}, "at_the_top": {"bonds_to_the_slab_Å": {"N5–Si(s)": [2.06], "Si10–W(s)": [2.39], "Si10–Si(s)": [2.69, 2.74, 2.79], "F12–Si(s)": [1.91]}, "own_bonds_Å": {"C1–N5": 1.49, "N5–C6": 1.49, "N5–Si10": 1.86, "Si10–F11": 1.61, "Si10–F12": 1.95}, "bader_charge_e": -0.65, "bader_charges_e": {"C1": 0.28, "N5": -1.48, "C6": 0.28, "Si10": 1.81, "F11": -0.86, "F12": -0.88}, "work_function_eV": {"clean": 4.63, "with_it": 3.88}, "d_band_centre_of_the_bonded_atoms_when_clean_eV": -0.31, "largest_move_of_a_slab_atom_Å": 0.67, "wavenumbers_cm-1": "167i 79 87 100 154 178 192 206 225 236 267 309 311 389 412 484 548 831 876 1004 1076 1095 1146 1208 1386 1412 1422 1429 1442 1448 2927 2937 3001 3012 3013 3023", "structure_Å": "C1 0.00 0.00 2.71; H2 0.35 1.03 2.86; H3 -0.97 0.02 2.19; H4 -0.14 -0.48 3.69; N5 1.00 -0.75 1.91; C6 2.28 -0.86 2.67; H7 2.65 0.15 2.89; H8 3.03 -1.39 2.06; H9 2.12 -1.42 3.61; Si10 0.38 -2.33 1.14; F11 0.95 -3.43 2.17; F12 -1.42 -2.79 1.74; Si(s) 1.30 0.08 0.06; W(s) -0.04 -1.95 -1.19; Si(s) 2.45 -2.77 -0.52; Si(s) -1.94 -3.15 -0.06"}}, "notes_on_the_results": {"doubts": ["The minimum just after the top lies 0.29 eV below the products apart, so the way back from there is that much higher."]}, "run_times": ["a search for a fragment's poses with the learned potential PET-MAD (96 atoms): 960 s on 16 vCPUs (Intel Xeon).", "a search for a step's saddles with the learned potential PET-MAD (96 atoms): 532 s on 16 vCPUs (AMD EPYC).", "rev-vdW-DF2 search for a saddle and its ends in our DFT code, with the learned potential PET-MAD choosing the steps (96 atoms): 764 s on 16 vCPUs (Intel Xeon).", "rev-vdW-DF2 relaxation of a slab in our DFT code (84 atoms): 26 s on 16 vCPUs (AMD EPYC).", "rev-vdW-DF2 single point on a slab in our DFT code, with a search for lower electronic states, 3 runs (84 to 96 atoms): 16 to 250 s each on 16 vCPUs (AMD EPYC).", "r²SCAN+rVV10 single point on a slab in our DFT code, with a search for lower electronic states, 2 runs (84 to 96 atoms): 82 to 122 s each on 16 vCPUs (AMD EPYC).", "optB88-vdW single point on a slab in our DFT code, with a search for lower electronic states, 2 runs (84 to 96 atoms): 29 to 49 s each on 16 vCPUs (AMD EPYC).", "RPBE single point on a slab in our DFT code, with a search for lower electronic states, 2 runs (84 to 96 atoms): 19 to 30 s each on 16 vCPUs (AMD EPYC).", "searches for saddles and their ends with a learned potential, and not DFT (96 atoms): 26 s on one shared H100.", "rev-vdW-DF2 force constants of an adsorbate by finite differences in our DFT code, 2 runs (96 atoms): 379 to 995 s each on 16 vCPUs (AMD EPYC, Intel Xeon)."]}